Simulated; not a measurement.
{"formula": "Na2SrGeS4", "space_group": "R3c", "property": "a calculation that gave no result", "of": "a U for most anions' p and metals' d shells, and the gap", "method": {"name": "ACBN0, starting from the crystal as relaxed in r²SCAN", "program": "Octopus 16.4", "in_general": "ACBN0 gives most anions' p shells and most metals' filled or filling d shells a U, from their Hartree–Fock energy, self-consistently in PBEsol without spin–orbit coupling. Its orbitals aren't orthogonalised, which can change gaps by 1 eV. A magnet starts from its ground state's order, and its orbitals' states aren't searched. On 67 crystals, four magnetic, our tests missed measured gaps by 0.5 eV on average, and by up to 2.4. Our own scripts read the gaps from them."}, "notes": ["Its times may leave out other runs that it had begun."], "structure": {"cell": {"a": 23.673, "c": 6.948}, "sites": [["Na", "18b", 0.0064, 0.4648, 0], ["Na", "18b", 0.0673, 0.358, 0.8134], ["Sr", "18b", 0.145, 0.0103, 0.2739], ["Ge", "18b", -0.0003, 0.191, 0.7778], ["S", "18b", 0.002, 0.2532, 0.5322], ["S", "18b", 0.0082, 0.1064, 0.6821], ["S", "18b", 0.0741, 0.2534, 0.9915], ["S", "18b", 0.1852, 0.4258, 0.6112]], "relaxed_in": "r²SCAN", "starting_structure": "a measured one from the Crystallography Open Database"}, "notes_on_the_results": {"notes": ["The calculation was stopped at our limit on time or memory, which doesn't show that ACBN0 fails here."]}, "run_times": {"this_calculation": ["Octopus, PBEsol ACBN0 self-consistent DFT+U ground state, unfinished (48 atoms, 2×2×2 k-mesh, 42×82×82 real-space grid): 5.8 h on 32 vCPUs (Intel Xeon)."]}}